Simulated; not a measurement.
{"material": "P-6m2 WN(10-10) on P6₃/mmc RhTe(10-10)", "family": "joints between two conductors", "design": {"substrate": "RhTe", "film": "WN", "fit": 1}, "method": "One abrupt interface between two stoichiometric slabs in vacuum, at 0 K, with the film strained to the substrate. Indices are on the axes of each space group's standard setting. Each crystal was relaxed beforehand in r²SCAN+rVV10 in VASP. The learned potential PET-MAD ranked its faces and endings, and with D3 chose the arrangement, and but for magnetic metals and some other magnets set the film's thinning and inner displacements and each slab's far face, which DFT holds as they are. r²SCAN+rVV10 in our DFT code (PAW, 480 eV, dipole correction) relaxed up to 6 Å on each side of the interface, and the same atoms of each slab alone, for up to three pairs of endings. The values are those of the pair with the highest work of separation less the cost of its two cuts, which is the potential's less what the bare slabs gain in DFT.", "check_against_measurements": {"summary": "The works were compared with published values for 30 pairs. The 6 pairs of solid elements, whose values rest on estimated surface energies, were 0.27 J/m² off (root mean square), but the 24 of a metal on a carbide, nitride or boride, mostly measured as liquid drops and then raised by 28% (the median by which the solid metals' calculated surface energies exceed their liquids' measured surface tensions), were 1.3 J/m² too high on average, and their differences hardly beat predicting none (1.15 against 1.26 J/m²). The work functions of 41 faces, nearly all of elements, were 0.31 eV off, and 0.11 eV too low on average. Works between other compounds, and the distance, are unchecked. About a fifth of the library was added after this comparison: most of its magnets, ordered alloys and semimetals, every crystal of over 24 atoms, and those with Pr, Nd or a noble gas.", "properties": {"work of separation": {"bar": "missed, with an error in a change of 1.18 J/m², against a bar of 0.45 and 1.44 for predicting no change", "least_change_taken_as_resolved": "1.45 J/m²"}, "contact potential": {"bar": "missed, with an error in a change of 0.41 eV, against a bar of 0.30 and 0.82 for predicting no change", "least_change_taken_as_resolved": "0.45 eV"}}}, "warnings": ["Nothing tests how far the two crystals would react in time, or whether this interface could be grown. Other faces, endings or oxygen contents can give very different values."], "substrate": {"formula": "RhTe", "space_group": "P6_3/mmc", "lattice_lengths_A": [4.006, 4.006, 5.693], "face": "(10-10)", "cells_in_the_ending": 1, "outer_planes_before_relaxing": "Te, Rh₂ at 1.2 Å, Te at 2.3 Å", "on_the_relaxed_bare_face": "each element's outermost atom lies at a depth of 0.0 Å for Te and 1.2 Å for Rh", "bare_work_function_eV": 4.79}, "film": {"formula": "WN", "space_group": "P-6m2", "lattice_lengths_A": [2.845, 2.845, 2.888], "face": "(10-10)", "cells_in_the_ending": 1, "outer_planes_before_relaxing": "N, W at 0.8 Å, N at 2.5 Å", "on_the_relaxed_bare_face": "each element's outermost atom lies at a depth of 0.0 Å for N and 0.7 Å for W", "note": "The lattice lengths are the unstrained crystal's, and the bare levels the strained film's.", "bare_work_function_eV": 5.27}, "fit": "8 cells of WN(10-10) on 3 of RhTe(10-10), with [1-210] along [0001], in 68.4 Å² and 128 atoms; the film is strained by +4.0% and +0.1% in the plane and −1.3% along its normal", "values": {"work_of_separation_J_per_m2": 0.53, "shortest_distance_across_A": 3.01, "contact_potential_eV": 0.48}, "standard_errors": {}, "definitions": {"work_of_separation_J_per_m2": "The energy to part the interface into two relaxed slabs, with the film still strained.", "shortest_distance_across_A": "The shortest distance between an atom of the substrate and one of the film.", "contact_potential_eV": "The film's work function less the substrate's, on the bare faces that join."}, "search": ["the learned potential PET-MAD, with D3's dispersion, relaxed 32 placings, and has a work of separation of 0.43 J/m² for this one", "RhTe ends, before relaxing and in one cell of its face, in Te, Rh₂ at 1.2 Å, Te at 2.3 Å", "WN ends, before relaxing and in one cell of its face, in N, W at 0.8 Å, N at 2.5 Å"], "other_endings": [], "bonding": "shortest distance across 3.01 Å (N–Te, the film's atom first); contacts within 1.17 times their covalent radii and 0.7 Å of both atoms' shortest: W–Te 4.4 per nm² at 3.19–3.33 Å", "structure": {"cell_A": [[0.0, 5.693, 0.0], [-12.017, 0.0, 0.0], [0.0, 0.0, 40.32]], "symbols": "Te Rh Rh Te Te Rh Rh Te Te Rh Rh Te Te Rh Rh Te Te Rh Rh Te Te Rh Rh Te Te Rh Rh Te Te Rh Rh Te Te Rh Rh Te Te Rh Rh Te Te Rh Rh Te Te Rh Rh Te W N W N W N W N W N W N W N W N W N W N W N W N W N W N W N W N W N W N W N W N W N W N W N W N W N W N W N W N W N W N W N W N W N W N W N W N W N W N W N W N", "substrate_atoms": 48, "positions_from_the_learned_potential_A": [[-8.01, 1.42, 7.41], [-6.01, 0.05, 8.65], [-6.01, 2.79, 8.64], [-4.01, 4.27, 9.6], [-6.01, 1.42, 10.87], [-4.01, 5.69, 11.95], [-4.01, 2.85, 11.95], [-6.01, 4.27, 13.13], [-8.01, 1.42, 14.29], [-6.01, 5.69, 15.45], [-6.01, 2.85, 15.45], [-4.0, 4.27, 16.54], [-6.0, 1.42, 17.78], [-8.0, 5.65, 18.76], [-8.0, 2.88, 18.76], [-6.0, 4.27, 19.99], [-4.01, 1.42, 7.41], [-2.01, 0.05, 8.65], [-2.0, 2.79, 8.64], [-0.0, 4.27, 9.6], [-2.0, 1.42, 10.87], [-0.0, 5.69, 11.95], [-12.02, 2.85, 11.95], [-2.0, 4.27, 13.13], [-4.01, 1.42, 14.29], [-2.0, 0.0, 15.46], [-2.0, 2.84, 15.46], [-0.0, 4.27, 16.57], [-1.99, 1.42, 17.82], [-4.01, 5.65, 18.76], [-4.01, 2.88, 18.76], [-2.08, 4.27, 19.97], [-0.0, 1.42, 7.41], [-10.02, 0.05, 8.65], [-10.01, 2.79, 8.64], [-8.01, 4.27, 9.6], [-10.01, 1.42, 10.87], [-8.01, 5.69, 11.95], [-8.01, 2.85, 11.95], [-10.01, 4.27, 13.13], [-12.02, 1.42, 14.29], [-10.02, 0.0, 15.46], [-10.02, 2.84, 15.46], [-8.02, 4.27, 16.54], [-10.02, 1.42, 17.82], [-12.02, 5.64, 18.82], [-12.01, 2.89, 18.82], [-9.93, 4.27, 19.97], [-12.0, 4.27, 32.91], [-10.5, 0.01, 32.24], [-11.99, 0.01, 30.6], [-10.5, 1.43, 29.76], [-12.01, 4.28, 28.15], [-10.51, 0.0, 27.35], [-12.01, 5.69, 25.72], [-10.48, 1.42, 24.97], [-11.99, 4.27, 23.35], [-10.52, 0.01, 22.67], [-9.0, 4.27, 32.91], [-7.49, 0.01, 32.24], [-8.98, 0.01, 30.6], [-7.5, 1.43, 29.76], [-9.0, 4.28, 28.15], [-7.5, 0.0, 27.35], [-9.0, 5.69, 25.7], [-7.48, 1.42, 24.95], [-8.98, 4.27, 23.29], [-7.51, 0.01, 22.62], [-6.0, 4.27, 32.91], [-4.49, 0.01, 32.24], [-5.98, 0.01, 30.6], [-4.49, 1.43, 29.76], [-6.0, 4.28, 28.15], [-4.5, 0.0, 27.35], [-6.0, 5.69, 25.69], [-4.49, 1.42, 24.95], [-5.98, 4.27, 23.25], [-4.46, 0.01, 22.62], [-2.99, 4.27, 32.91], [-1.48, 0.01, 32.24], [-2.98, 0.01, 30.6], [-1.49, 1.43, 29.76], [-2.99, 4.28, 28.15], [-1.49, 0.0, 27.35], [-3.0, 5.69, 25.7], [-1.49, 1.42, 24.97], [-2.98, 4.27, 23.29], [-1.45, 0.01, 22.66], [-12.0, 1.43, 32.91], [-10.5, 2.85, 32.24], [-11.99, 2.85, 30.6], [-10.5, 4.28, 29.76], [-12.01, 1.43, 28.15], [-10.51, 2.85, 27.35], [-12.0, 2.85, 25.72], [-10.49, 4.27, 24.96], [-11.99, 1.42, 23.35], [-10.51, 2.83, 22.67], [-9.0, 1.43, 32.91], [-7.49, 2.85, 32.24], [-8.98, 2.85, 30.6], [-7.5, 4.28, 29.76], [-9.0, 1.43, 28.15], [-7.5, 2.85, 27.35], [-8.99, 2.85, 25.7], [-7.48, 4.27, 24.93], [-8.99, 1.42, 23.32], [-7.51, 2.83, 22.62], [-6.0, 1.43, 32.91], [-4.49, 2.85, 32.24], [-5.98, 2.85, 30.6], [-4.49, 4.28, 29.76], [-6.0, 1.43, 28.15], [-4.5, 2.85, 27.35], [-5.99, 2.85, 25.69], [-4.5, 4.27, 24.93], [-5.98, 1.42, 23.3], [-4.46, 2.83, 22.62], [-2.99, 1.43, 32.91], [-1.48, 2.85, 32.24], [-2.98, 2.85, 30.6], [-1.49, 4.28, 29.76], [-2.99, 1.43, 28.15], [-1.49, 2.85, 27.35], [-2.99, 2.85, 25.7], [-1.48, 4.27, 24.96], [-2.98, 1.42, 23.32], [-1.45, 2.83, 22.66]], "relaxed_positions_A": [[-8.01, 1.42, 7.41], [-6.01, 0.05, 8.65], [-6.01, 2.79, 8.64], [-4.01, 4.27, 9.6], [-6.01, 1.42, 10.87], [-4.01, 5.69, 11.95], [-4.01, 2.85, 11.95], [-6.01, 4.27, 13.13], [-8.01, 1.42, 14.29], [-6.01, 5.69, 15.42], [-6.01, 2.85, 15.42], [-4.0, 4.27, 16.53], [-6.01, 1.42, 17.74], [-8.01, 5.68, 18.73], [-8.01, 2.86, 18.73], [-6.01, 4.27, 19.92], [-4.01, 1.42, 7.41], [-2.01, 0.05, 8.65], [-2.0, 2.79, 8.64], [-0.0, 4.27, 9.6], [-2.0, 1.42, 10.87], [-0.0, 5.69, 11.95], [-12.02, 2.85, 11.95], [-2.0, 4.27, 13.13], [-4.01, 1.42, 14.29], [-1.99, 0.0, 15.43], [-1.99, 2.84, 15.43], [0.0, 4.27, 16.57], [-1.97, 1.42, 17.81], [-4.0, 5.68, 18.73], [-4.0, 2.86, 18.73], [-2.12, 4.27, 19.95], [-0.0, 1.42, 7.41], [-10.02, 0.05, 8.65], [-10.01, 2.79, 8.64], [-8.01, 4.27, 9.6], [-10.01, 1.42, 10.87], [-8.01, 5.69, 11.95], [-8.01, 2.85, 11.95], [-10.01, 4.27, 13.13], [-12.02, 1.42, 14.29], [-10.02, 0.0, 15.43], [-10.02, 2.84, 15.43], [-8.02, 4.27, 16.53], [-10.05, 1.42, 17.81], [-12.02, 5.65, 18.8], [-12.02, 2.89, 18.8], [-9.9, 4.27, 19.94], [-11.99, 4.27, 32.78], [-10.48, -0.0, 32.11], [-11.98, -0.0, 30.47], [-10.49, 1.42, 29.63], [-11.99, 4.27, 28.02], [-10.49, -0.0, 27.21], [-12.01, 5.62, 25.58], [-10.59, 1.42, 24.84], [-12.0, 4.27, 23.25], [-10.53, 0.01, 22.52], [-8.99, 4.27, 32.78], [-7.48, -0.0, 32.11], [-8.97, -0.0, 30.47], [-7.48, 1.42, 29.63], [-8.99, 4.27, 28.02], [-7.49, -0.0, 27.21], [-8.99, 5.76, 25.55], [-7.38, 1.42, 24.82], [-8.97, 4.27, 23.14], [-7.5, 0.01, 22.47], [-5.98, 4.27, 32.78], [-4.47, -0.0, 32.11], [-5.97, -0.0, 30.47], [-4.48, 1.42, 29.63], [-5.98, 4.27, 28.02], [-4.48, -0.0, 27.21], [-6.0, 5.66, 25.58], [-4.61, 1.42, 24.82], [-5.99, 4.27, 23.11], [-4.49, 0.01, 22.47], [-2.98, 4.27, 32.78], [-1.47, -0.0, 32.11], [-2.96, -0.0, 30.47], [-1.47, 1.42, 29.63], [-2.98, 4.27, 28.02], [-1.48, -0.0, 27.21], [-3.01, 5.76, 25.54], [-1.39, 1.42, 24.84], [-3.01, 4.27, 23.13], [-1.45, 0.01, 22.52], [-11.99, 1.42, 32.78], [-10.48, 2.85, 32.11], [-11.98, 2.85, 30.47], [-10.49, 4.27, 29.63], [-11.99, 1.42, 28.02], [-10.49, 2.84, 27.21], [-12.0, 2.91, 25.58], [-10.37, 4.27, 24.83], [-12.0, 1.42, 23.18], [-10.53, 2.83, 22.52], [-8.99, 1.42, 32.78], [-7.48, 2.85, 32.11], [-8.97, 2.85, 30.47], [-7.48, 4.27, 29.63], [-8.99, 1.42, 28.02], [-7.49, 2.84, 27.21], [-8.98, 2.78, 25.55], [-7.49, 4.27, 24.79], [-9.02, 1.42, 23.19], [-7.5, 2.83, 22.47], [-5.98, 1.42, 32.78], [-4.47, 2.85, 32.11], [-5.97, 2.85, 30.47], [-4.48, 4.27, 29.63], [-5.98, 1.42, 28.02], [-4.48, 2.84, 27.21], [-5.99, 2.88, 25.58], [-4.49, 4.27, 24.79], [-5.99, 1.42, 23.15], [-4.49, 2.83, 22.47], [-2.98, 1.42, 32.78], [-1.47, 2.85, 32.11], [-2.96, 2.85, 30.47], [-1.47, 4.27, 29.63], [-2.98, 1.42, 28.02], [-1.48, 2.84, 27.21], [-3.0, 2.78, 25.54], [-1.61, 4.27, 24.83], [-2.96, 1.42, 23.19], [-1.45, 2.83, 22.52]], "largest_force_eV_per_A": 0.043}, "run_times": ["structure search with the learned potential PET-MAD and D3 (128 atoms): 149 s on 16 vCPUs (AMD EPYC).", "r²SCAN+rVV10 relaxation of a slab in our DFT code, 3 runs (48 to 128 atoms): 66 to 1,089 s each on 16 vCPUs (AMD EPYC, Intel Xeon).", "r²SCAN+rVV10 single point of a slab in our DFT code, 3 runs (48 to 128 atoms): 38 to 1,107 s each on 16 vCPUs (AMD EPYC, Intel Xeon)."]}